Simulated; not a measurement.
{"formula": "Sr2La6Cu3TiO16", "space_group": "Cmmm", "property": "Bader charges", "method": {"name": "r²SCAN+U (U = 3 eV on Cu and 1.4 eV on Ti), with Bader's analysis of the density", "program": "our DFT code", "known_error": "In our tests on over 100 crystals, our DFT code's and VASP's mean charges of an element differed by 0.01 e in the median, and by about 0.3 e at most, in perchlorates, where our DFT code's match a calculation with all the electrons."}, "notes": ["Sites are numbered by element in the order of the structure's list, and are given only where an element's atoms differ by 0.05 e or more.", "A Bader charge is not an oxidation state: in a salt it's usually smaller, and in an alloy it also counts how the atoms share the space.", "Our own script averages the atoms' charges, and gives any maximum of the density on a bond between two like atoms of a non-metal or metalloid to those atoms.", "The remaining notes are on the crystal's structure and ground state.", "In our tests on ten oxides and oxychlorides of divalent Cu, the gap in r²SCAN with a U missed measured ones by 0.4 eV on average, and was from 1.0 too narrow to 0.4 too wide.", "r²SCAN+U can choose the wrong magnetic order, or give one to a crystal that really has none."], "values": {"mean_charges_e": {"Sr": 1.6, "La": 2.11, "Cu": 1.17, "Ti": 2.33, "O": -1.36}, "charges_of_unlike_sites_e": {"O1": -1.43, "O2": -1.39, "O3": -1.4, "O4": -1.29, "O5": -1.32}, "mean_basin_volumes_Å3": {"Sr": 16.6, "La": 18.0, "Cu": 8.3, "Ti": 6.5, "O": 13.0}}, "structure": {"cell": {"a": 5.398, "b": 13.07, "c": 10.796}, "sites": [["Sr", "4i", 0, 0.1435, 0], ["La", "4j", 0, 0.1385, 0.5], ["La", "8n", 0, 0.36, 0.2561], ["Cu", "2c", 0.5, 0, 0.5], ["Cu", "4k", 0, 0, 0.2486], ["Ti", "2b", 0.5, 0, 0], ["O", "4i", 0, 0.3422, 0], ["O", "4j", 0, 0.3169, 0.5], ["O", "8n", 0, 0.1851, 0.259], ["O", "8o", 0.2494, 0, 0.375], ["O", "8o", 0.2543, 0, 0.1261]], "relaxed_in": "r²SCAN+U (U = 3 eV on Cu and 1.4 eV on Ti)", "starting_structure": "a calculated one from the Materials Project"}, "ground_state": {"method": "r²SCAN+U", "program": "our DFT code", "energy_above_hull_meV_per_atom": 23, "magnetic_order": "antiferromagnetic"}, "run_times": {"this_property": ["Our DFT code, r²SCAN+U single point with Bader charges (56 atoms, 80 k-points, spin-polarised): 1.8 min on 16 vCPUs (AMD EPYC)."]}}